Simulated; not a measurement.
{"formula": "CdSe", "space_group": "P6_3mc", "property": "point defect", "of": {"defect": "As on Se's site"}, "method": {"name": "HSE06 supercell at one k-point, with the atoms relaxed from where r²SCAN+rVV10 left them after a search in PBEsol, and corrected for its size, with r²SCAN+rVV10's changes of energy in a larger supercell of 96 atoms", "program": "VASP 6.6.1, with our DFT code for the band gap and the permittivities, and pydefect 0.10.1 for the correction", "known_error": "Only two deep acceptors' levels were checked, which were 0.06 and 0.13 eV deeper than measured; those tests had no larger supercell and no relaxation in the hybrid."}, "notes": ["Charges from +3 to −1 were calculated, in a supercell of 48 atoms whose images lie 11.1 Å apart. There, at one mean-value k-point, away from Γ, VASP relaxed 26 defect structures with PBEsol, and then, with r²SCAN+rVV10, the best at each charge that the defect held. A relaxation stops, often at its first step in the second functional, once it is predicted to gain under 4 meV more in the first or 8 meV in the second, and that gain is counted. One that runs out of steps may have up to 50 meV left. The size correction (after Kumagai and Oba) uses a static permittivity of 9.4 to 9.9 by axis."], "caution": "Some of these results are doubtful; see the notes after them.", "values": {"host_band_gap_eV": 1.58, "stable_charges": null, "transition_levels": [{"charges": "+3/0", "above_valence_band_eV": null, "below_conduction_band_eV": null}, {"charges": "0/-1", "above_valence_band_eV": 0.65, "below_conduction_band_eV": 0.93}], "capture_of_a_carrier": {"charge_before": 0, "captures": "electron", "zero_phonon_line_eV": 0.93, "relaxation_energy_eV": 0.34, "mean_phonon_energy_meV": 19, "huang_rhys_factor": 17.5, "classical_barrier_to_nonradiative_capture_eV": 0.26, "emission_peak_if_radiative_eV": 0.59, "emission_width_at_300_K_eV": 0.32}}, "measured": ["Measured on CdSe (P63mc): defect level above the valence band 750 meV (for As, acceptor)."], "structure": {"cell": {"a": 4.317, "c": 7.042}, "sites": [["Cd", "2b", "1/3", "2/3", 0], ["Se", "2b", "1/3", "2/3", 0.3757]], "relaxed_in": "r²SCAN+rVV10", "starting_structure": "a measured one from the Crystallography Open Database"}, "ground_state": {"method": "r²SCAN+rVV10", "program": "our DFT code", "energy_above_hull_meV_per_atom": 0, "magnetic_order": "none"}, "notes_on_the_results": {"notes": ["VASP then relaxed the perfect cell and six of the defect's structures in HSE06, on the same lattice but without dispersion forces. The perfect cell's atoms hardly moved. The valence-band top is the perfect cell's highest level, moved by r²SCAN's step from its k-point to the true top, and the gap of 1.6 eV is HSE06's by our DFT code.", "The study in r²SCAN has these doubts. The closed shell at a charge of +1 came out unstable beside a stable open one, from whose structure it wasn't started. So a lower form or spin of it may have been missed, and its energy and levels aren't settled. The hybrid started only from its structures, so a level beside a charge of +1 isn't settled here either.", "With r²SCAN+rVV10, VASP also relaxed the states that are stable or nearly so in a larger supercell, of 96 atoms whose images lie 14.1 Å apart, and corrected them likewise. That changed their energies by +0.14 eV at +3, +0.06 eV at +2, +0.17 eV at +1, +0.01 eV at 0 and 0.00 eV at −1. HSE06 wasn't run in that cell, and its energies at those charges are given the same changes.", "As the Fermi level rises through the gap, the defect's charge seems to go from +3 to 0, then −1. (+3/0) isn't settled, and came out 0.24 eV above the valence-band top and 1.34 eV below the conduction-band bottom. It takes more than one electron at once (negative U), and there the charge +2 lies 0.11 eV higher and +1 lies 0.05 eV higher. (0/−1) lies 0.65 eV above the valence-band top and 0.93 eV below the conduction-band bottom.", "Counting from the valence-band top, the study from r²SCAN+rVV10's energies, in the same gap, has (+3/0) at 0.04 eV; (0/−1) at 0.64 eV. Not all of that study's levels are settled.", "At a charge of −1, it has 4 Cd at 2.55 Å, where Se had 4 Cd at 2.64 Å. At a charge of 0, with one unpaired electron and 49% of the atoms' spin on one As, it has 4 Cd at 2.59 to 2.75 Å, where Se had 4 Cd at 2.64 Å. At a charge of +3, it has 2 Se at 2.44 Å and 1 Cd at 2.58 Å, where Se had 4 Cd at 2.64 Å, and lies 2.3 Å off the site, and one Cd atom has moved 1.1 Å away from the defect's site.", "At a charge of +1 it can rearrange, but the best such structure that was found misses being stable by 0.05 eV where it comes nearest: it has 1 Se at 2.49 Å and 3 Cd at 2.61 Å, where Se had 4 Cd at 2.64 Å, and lies 0.8 Å off the site, and one Se atom has moved 1.1 Å towards the defect's site.", "The defect's own relaxation in HSE06 gained 0.01 eV at +3, 0.02 eV at +2, 0.03 eV at +1, 0.01 eV at 0 and 0.00 eV at −1.", "At a charge of 0 the defect can capture an electron from the conduction-band bottom, which frees 0.93 eV. The atoms then move, by 3.2 amu^½ Å in mass-weighted distance, and give 0.34 eV to phonons, so the emission peaks at 0.59 eV. Of that relaxation, 0.09 eV is the correction for the cell's size, mostly for the ions' polarisation beyond it. The motion and its forces are only those within the cell. By the forces that set off that motion, the phonons' mean energy is 19 meV, and so the Huang–Rhys factor is 18. That makes the band 0.19 eV wide at half its height in the cold, and 0.32 eV at 300 K. The two states' parabolas cross 0.26 eV up, which is the classical barrier to capture without light. Any error in HSE06's gap passes into these energies. Stiff modes rule the phonons' mean energy, so the Huang–Rhys factor is a lower bound. In our one test, HSE06 put the emission of C in GaN 0.6 eV too low.", "That near the valence-band top, and at so high a charge, (+3/0) may not lie in the gap at all, given the error of the correction for the cell's size.", "At a charge of +3 it has moved so far that it is really an interstitial beside a vacancy. Only the nearest neighbours are listed, so longer bonds may be left out.", "The remaining notes are on the crystal's structure and ground state.", "At its size, the gap in r²SCAN+rVV10 is typically 20 to 40% too narrow, by our tests, and can be under half the real one."]}, "run_times": {"this_property": ["Our DFT code, r²SCAN single point, 2 runs (4 atoms): 6 s (108 k-points) and 7 s (486 k-points) on 4 vCPUs (AMD EPYC).", "Our DFT code, r²SCAN single point with band energies, 3 runs (4 atoms): from 5 s (108 k-points, bands at 3 k-points) to 8 s (108 k-points, bands at 64 k-points) on 4 vCPUs (AMD EPYC), summing to 20 s.", "Our DFT code, HSE06 single point (4 atoms, 196 k-points): 13 s on 16 vCPUs (AMD EPYC).", "Our DFT code, r²SCAN DFPT Γ-point phonons, permittivity and Born charges with their ground state (4 atoms, 245 k-points, 700-point k-mesh for the density and further k-points of its own for the field's response): 83 s on 4 vCPUs (AMD EPYC).", "pydefect, finite-size charge corrections, 43 runs: 2 to 3 s each on 4 vCPUs, summing to 1.8 min.", "Its runs, timed or not, include those on the perfect crystal, and the semilocal search for the defect's structures."]}}